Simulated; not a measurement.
{"reaction": "GeEt4 + H2S → GeEt3(SH) + C2H6", "what": "Exchange of Et in tetraethylgermane with H2S, in the gas", "ligands": {"Et": "ethyl", "SH": "sulfanyl"}, "about": "Each species is calculated as one uncharged molecule in vacuum, in its lowest form found, whatever its form in a real solid, liquid or vapour. Molecules are chosen to fill series, and some have never been made.", "series": ["Exchange of Et in MEt4 with H2S, in the gas", "Exchange of X in GeX4 with H2S, in the gas", "Exchange of Et in GeEt4 with a co-reactant, in the gas"], "method": {"program": "The DFT code, in Gaussian basis sets, with all electrons and scalar relativity (X2C).", "structures": "Shapes, conformers and spins were searched with the learned potential OrbMol-v2. The lowest few of each spin were then relaxed in PBE0-D3(BJ), which also gave the harmonic vibrations. That used x2c-TZVPPall on C and H, and the energies' basis on other atoms.", "energies": "Single points on those structures, each with a search for lower electronic states, in x2c-TZVPPall (quadruple zeta from K on) with added diffuse functions, and with no counterpoise correction. Open shells are unrestricted, and so is a singlet where that lowers it. Each species has the spin that is lowest in ωB97M-V, which is the main method. ωB97M(2) is a double hybrid.", "CCSD(T)": "On restricted Hartree–Fock orbitals, in x2c-TZVPPall, plus MP2's change on going to x2c-QZVPPall with added diffuse functions. Hf to Hg instead have cc-pwCVTZ-PP and cc-pwCVQZ-PP, with core potentials. The valence is correlated, with any shells just under it, and the rest is frozen. It isn't extrapolated to a complete basis.", "thermal_terms": "An ideal gas at 1 bar, of rigid rotors with PBE0-D3(BJ)'s unscaled harmonic vibrations. The entropy of modes under about 100 cm⁻¹ is damped by Grimme's formula. Only one conformer counts, so entropies and free energies of floppy molecules are rough. All the methods share these terms, and the spin–orbit shift.", "charges_and_bond_orders": "Intrinsic charges and spin populations come from the DFT code's own form of intrinsic atomic orbitals, and bond orders are Wiberg–Mayer indices in similar orbitals.", "spin_orbit_coupling": "Only degenerate radicals' first-order lowering is counted, from their PBE0 orbitals, or for a free atom from the DFT code's built-in PBE atom."}, "check_against_measurements": "This reaction counts as unchecked, as the check had too few cases like it. On 30 measured exchange enthalpies (nearly all the mean, per ligand, of replacing all of a centre's halides, methyls or hydrides with HF or water), ωB97M-V is off by a mean of 5 kJ/mol (11%), and passes the marks that were set beforehand.", "check_of_the_search": "Of 139 random reactions that were searched again, with 2.5 times the effort and other random starts, 0 of 263 species and 2 of 32 saddles came out over 4 kJ/mol lower. The largest fall in a barrier was 41 kJ/mol (13%). The reaction enthalpies moved by a mean of 0.1 kJ/mol (0.04%). That leaves out 1 whose repeat hadn't ended.", "products_less_reactants": {"enthalpy_at_298_K_kJ_per_mol": {"ωB97M-V": -72.5, "PBE0-D3(BJ)": -77.7, "r²SCAN-D4": -78.8, "ωB97M(2)": -74.0, "CCSD(T)": -70.7}, "agreement": "The 5 values agree on its sign. They span 8 kJ/mol, or 11% of ωB97M-V's.", "its_parts_kJ_per_mol": {"ωB97M-V electronic energy": -81.0, "spin–orbit shift": 0.0, "PBE0-D3(BJ) zero-point energy": 10.0, "heating to 298 K": -1.6}, "PBE0-D3(BJ)_entropy_at_298_K_J_per_mol_K": 12, "ωB97M-V_Gibbs_energy_at_1_bar_kJ_per_mol": {"298 K": -76, "500 K": -79, "700 K": -82}, "D3(BJ)_dispersion's_part_of_PBE0's_value_kJ_per_mol": 3.1}, "barrier": {"path": "One step, in the reactant's spin, in which one molecule of the co-reactant binds to the centre, and passes a hydrogen to the leaving ligand's donor atom. No other mechanism was searched, and one may be faster. Any complex of the two reactants isn't calculated here. Where a Lewis acid meets a base such as NH3 or H2O, the barrier from their complex can be higher by 100 kJ/mol or more.", "search": "It's the lowest found in 40 tries with the learned potential OrbMol-v2, refined in PBE0-D3(BJ). Only the potential's own saddle, which lies close by, was followed downhill to both sides.", "check_against_measurements": "This kind of step is unchecked, as the check had no such case. A check on 9 measured activation energies (of β-hydride elimination from alkyls of B, Al and Ga, and of the decay of SiH4, Si2H6 and GeH4) missed its marks, as only 5 gave a saddle in PBE0. With ωB97M-V added for such saddles, 9 of the same cases give one, and ωB97M-V is off by a mean of 10 kJ/mol (6.3%), and most on Si2H6, whose saddle lies under its products. Its changes between like molecules are 83% off, and too few are clear for a verdict.", "from_the_separate_reactants_to_the_saddle_without_tunnelling": {"enthalpy_at_298_K_kJ_per_mol": {"ωB97M-V": 191.5, "PBE0-D3(BJ)": 177.1, "r²SCAN-D4": 174.2, "ωB97M(2)": 197.8, "CCSD(T)": 199.4}, "agreement": "The 5 values agree on its sign. They span 25 kJ/mol, or 13% of ωB97M-V's.", "its_parts_kJ_per_mol": {"ωB97M-V electronic energy": 191.2, "spin–orbit shift": 0.0, "PBE0-D3(BJ) zero-point energy": 3.9, "heating to 298 K": -3.6}, "PBE0-D3(BJ)_entropy_at_298_K_J_per_mol_K": -145, "ωB97M-V_Gibbs_energy_at_1_bar_kJ_per_mol": {"298 K": 235, "500 K": 264, "700 K": 292}, "D3(BJ)_dispersion's_part_of_PBE0's_value_kJ_per_mol": -18.6}, "saddle_in_PBE0-D3(BJ)": {"imaginary_wavenumber_cm⁻¹": 383, "breaking": [{"bond": "S–H", "length_Å": 1.97, "order": 0.23}, {"bond": "Ge–C", "length_Å": 2.307, "order": 0.32}], "forming": [{"bond": "C–H", "length_Å": 1.249, "order": 0.55}, {"bond": "Ge–S", "length_Å": 3.082, "order": 0.1}], "moving_hydrogen's_intrinsic_charge_e": 0.19, "centre's_intrinsic_charge_e": 1.08, "atoms_Å": "Ge 0.000 0.000 0.000; C 2.750 -0.123 1.162; C 1.275 -0.311 1.471; H 2.950 0.861 0.732; H 3.120 -0.869 0.455; H 3.360 -0.213 2.064; H 0.954 0.415 2.227; H 1.082 -1.296 1.904; C -2.245 -1.576 0.981; C -1.786 -0.143 0.751; H -1.561 -2.126 1.633; H -3.228 -1.592 1.454; H -2.326 -2.109 0.033; H -2.467 0.386 0.086; H -1.733 0.404 1.699; C 1.542 1.126 -2.204; C 0.578 1.499 -1.089; H 1.065 0.431 -2.897; H 1.834 2.011 -2.773; H 2.456 0.664 -1.825; H 1.039 2.212 -0.396; H -0.331 1.937 -1.500; C 0.598 -2.860 -2.248; C 0.609 -1.995 -0.986; H -0.400 -3.252 -2.434; H 0.885 -2.272 -3.119; H 1.304 -3.685 -2.133; H 0.337 -2.582 -0.109; H 1.614 -1.591 -0.853; S -1.830 -0.524 -2.424; H -0.326 -1.281 -1.401; H -1.145 -0.538 -3.577"}}, "rates": {"method": "Transition-state theory for this one path, with no tunnelling or recrossing, for a free precursor molecule in 100 Pa of the co-reactant. It's capped where the step or its reverse would outrun the collisions of hard spheres 5 Å across. Where the two bind by over about 90 kJ/mol, most of the precursor can be held as their complex, and reacts more slowly than this. It's the forward rate alone, in the high-pressure limit, so a small molecule at a reactor's pressure can be far slower, and a surface far faster. The rates aren't checked against measurements, and an error of 10 kJ/mol changes one 8-fold at 300 °C. The methods share their entropies, whose error can be tenfold too, and isn't in the spread.", "200 °C": {"log10_of_the_rate_per_s": {"ωB97M-V": -18.7, "PBE0-D3(BJ)": -17.1, "r²SCAN-D4": -16.8, "ωB97M(2)": -19.4, "CCSD(T)": -19.6}, "spread_across_methods_in_powers_of_ten": 2.8, "in_ωB97M-V": {"set_by": "the saddle", "ΔH_kJ_per_mol": 192, "log10_of_the_prefactor_of_exp(−ΔH/RT)_per_s": 2.5}}, "300 °C": {"log10_of_the_rate_per_s": {"ωB97M-V": -14.9, "PBE0-D3(BJ)": -13.6, "r²SCAN-D4": -13.3, "ωB97M(2)": -15.5, "CCSD(T)": -15.6}, "spread_across_methods_in_powers_of_ten": 2.3, "in_ωB97M-V": {"set_by": "the saddle", "ΔH_kJ_per_mol": 193, "log10_of_the_prefactor_of_exp(−ΔH/RT)_per_s": 2.7}}, "400 °C": {"log10_of_the_rate_per_s": {"ωB97M-V": -12.2, "PBE0-D3(BJ)": -11.1, "r²SCAN-D4": -10.9, "ωB97M(2)": -12.7, "CCSD(T)": -12.8}, "spread_across_methods_in_powers_of_ten": 2.0, "in_ωB97M-V": {"set_by": "the saddle", "ΔH_kJ_per_mol": 194, "log10_of_the_prefactor_of_exp(−ΔH/RT)_per_s": 2.8}}}, "species": [{"species": "GeEt4", "name": "tetraethylgermane", "formula": "C8H20Ge", "spin": "singlet", "starts_relaxed": {"by the learned potential": 36, "by DFT, until clearly higher": 3}, "in_PBE0-D3(BJ)": {"bonds_to_the_centre": [{"ligand": "Et", "count": 4, "distances_Å": {"Ge–C": 1.962}, "bond_order": 0.89, "relaxed_force_constant_N_per_m": 245, "ligand's_intrinsic_charge_e": -0.24}], "angles_degrees": {"C–Ge–C": [109, 110]}, "centre's_charge_e": {"intrinsic": 0.96, "Bader": 1.56}, "dipole_moment_D": 0.0, "highest_filled_level_eV": -7.4, "orbital_gap_eV": 7.16, "zero_point_energy_kJ_per_mol": 687.2, "entropy_at_298_K_J_per_mol_K": 489, "strongest_harmonic_infrared_bands_[cm⁻¹,km/mol]": [[703, 79], [1043, 58], [3035, 162], [3100, 143], [3113, 150]], "atoms_Å": "Ge 0.000 0.000 0.000; C 0.720 1.466 2.426; C 1.094 0.235 1.613; H -0.319 1.422 2.764; H 0.830 2.382 1.840; H 1.346 1.573 3.316; H 0.997 -0.670 2.218; H 2.141 0.281 1.302; C -2.199 -1.239 1.477; C -1.894 -0.111 0.501; H -1.641 -1.123 2.410; H -3.260 -1.278 1.737; H -1.931 -2.213 1.061; H -2.478 -0.228 -0.416; H -2.185 0.854 0.925; C 1.685 1.682 -1.697; C 0.254 1.528 -1.205; H 2.016 0.797 -2.248; H 1.798 2.540 -2.365; H 2.382 1.823 -0.867; H -0.071 2.429 -0.677; H -0.433 1.407 -2.047; C -0.207 -1.910 -2.205; C 0.546 -1.652 -0.908; H -1.284 -1.992 -2.034; H -0.057 -1.101 -2.923; H 0.115 -2.836 -2.687; H 0.406 -2.481 -0.209; H 1.622 -1.591 -1.094"}}, {"species": "H2S", "name": "hydrogen sulfide", "formula": "H2S", "smiles": "S", "spin": "singlet"}, {"species": "GeEt3(SH)", "name": "triethyl(sulfanyl)germane", "formula": "C6H16GeS", "spin": "singlet", "starts_relaxed": {"by the learned potential": 32, "by DFT, until clearly higher": 3}, "in_PBE0-D3(BJ)": {"bonds_to_the_centre": [{"ligand": "Et", "count": 3, "distances_Å": {"Ge–C": 1.954}, "bond_order": 0.9, "relaxed_force_constant_N_per_m": 251, "ligand's_intrinsic_charge_e": -0.21}, {"ligand": "SH", "count": 1, "distances_Å": {"Ge–S": 2.246}, "bond_order": 0.91, "relaxed_force_constant_N_per_m": 193, "ligand's_intrinsic_charge_e": -0.26}], "angles_degrees": {"C–Ge–C": [111, 112], "C–Ge–S": [104, 109]}, "centre's_charge_e": {"intrinsic": 0.91, "Bader": 1.54}, "dipole_moment_D": 2.19, "highest_filled_level_eV": -6.8, "orbital_gap_eV": 6.49, "zero_point_energy_kJ_per_mol": 541.0, "entropy_at_298_K_J_per_mol_K": 480, "strongest_harmonic_infrared_bands_[cm⁻¹,km/mol]": [[382, 35], [1048, 45], [3040, 106], [3108, 62], [3121, 68]], "atoms_Å": "Ge 0.000 0.000 0.000; C -2.570 0.222 1.313; C -1.929 0.302 -0.066; H -3.648 0.393 1.265; H -2.418 -0.759 1.770; H -2.154 0.967 1.995; H -2.101 1.280 -0.521; H -2.361 -0.438 -0.743; C -0.327 -2.895 -0.072; C 0.421 -1.792 0.662; H -0.120 -2.863 -1.143; H -1.407 -2.798 0.056; H -0.043 -3.885 0.294; H 0.192 -1.805 1.732; H 1.502 -1.927 0.574; C 0.545 2.792 0.629; C 0.906 1.377 1.053; H 0.769 2.954 -0.427; H -0.520 2.991 0.770; H 1.095 3.539 1.206; H 1.982 1.205 0.962; H 0.653 1.204 2.103; S 0.656 0.162 -2.142; H 1.952 -0.064 -1.875"}}, {"species": "C2H6", "name": "ethane", "formula": "C2H6", "smiles": "CC", "spin": "singlet"}], "run_times": ["search over shapes, conformers and spins, with the learned potential OrbMol-v2, 4 runs (3 to 29 atoms): 12 to 285 s each on 4 vCPUs (AMD EPYC, Intel Xeon).", "PBE0-D3(BJ) relaxations and vibrations, in the DFT code (29 atoms): 250 s on 16 vCPUs (AMD EPYC).", "single points in four functionals, with PBE0's charges and bond orders, in the DFT code, 2 runs (29 to 32 atoms): 105 to 121 s each on 16 vCPUs (AMD EPYC).", "PBE0-D3(BJ) relaxations and vibrations, in the DFT code, 2 runs (3 to 8 atoms): 8 to 12 s each on 4 vCPUs (AMD EPYC).", "single points in four functionals, with PBE0's charges and bond orders, in the DFT code, 2 runs (3 to 8 atoms): 10 to 19 s each on 4 vCPUs (AMD EPYC).", "PBE0-D3(BJ) relaxations and vibrations, in the DFT code (24 atoms): 398 s on 8 vCPUs (AMD EPYC).", "single points in four functionals, with PBE0's charges and bond orders, in the DFT code (24 atoms): 154 s on 8 vCPUs (AMD EPYC).", "CCSD(T) in a triple-zeta basis, and MP2 in a quadruple-zeta one, in the DFT code (29 atoms): 32 s on one H100.", "CCSD(T) in a triple-zeta basis, and MP2 in a quadruple-zeta one, in the DFT code, 2 runs (3 to 8 atoms): 7 to 8 s each on 4 vCPUs (AMD EPYC).", "CCSD(T) in a triple-zeta basis, and MP2 in a quadruple-zeta one, in the DFT code (24 atoms): 494 s on 32 vCPUs (AMD EPYC).", "search for the saddle point, with the learned potential OrbMol-v2 (32 atoms): 1,205 s on 4 vCPUs (AMD EPYC).", "PBE0-D3(BJ) saddle search and vibrations, in the DFT code (32 atoms): 152 s on 16 vCPUs (AMD EPYC).", "CCSD(T) in a triple-zeta basis, and MP2 in a quadruple-zeta one, in the DFT code (32 atoms): 51 s on one H200."]}